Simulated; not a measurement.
{"formula": "ZrZnInGa", "space_group": "Pmmm", "property": "orbital make-up of the electronic states", "method": {"name": "r²SCAN, with Löwdin's projections of the states", "program": "our DFT code", "known_error": "In our tests on 61 crystals, our DFT code and VASP agreed within 0.05 eV on a centre and 1 point on a share nine times in ten, but another choice of orbitals often changes a share by 10 to 60% of itself, and typically moves a centre by 0.1 eV, or by 0.3 for an early metal's d and 0.7 for a metal's p."}, "notes": ["Our DFT code projects the states on free atoms' orbitals, made orthogonal by Löwdin's method, and our own script averages over energy, so counts and shares are approximate.", "A shell's centre is the mean energy of the middle 80% of its filled states, over all its element's atoms, and its marks are the means around their 10% and 90% points. Its count includes its share of the bonds, so a formally empty shell has one too.", "In our tests against measurement (in arXiv:1505.05245 and arXiv:2007.11150), r²SCAN put the d states of Zn and Cd 1.6 to 3.2 eV too high.", "Energies are from the Fermi level, and states are counted down to −17 eV. A shell may have gaps between its marks, so its centre is a mean and needn't be a level. Weight in a distant band can pull a mark far out, and the centre too.", "Densities of states are of both spins, and are converged to about 5%, except beside narrow peaks and in dips. Those at the Fermi level are averaged over about 0.1 eV, so beside a steep edge they take in its tail.", "The rest of the states lies in shells that aren't named, such as most elements' outer s, or in no orbital, as between the atoms. Most metals' empty p shells aren't projected on, so their neighbours' counts and shares take in part of that weight.", "These states are calculated without spin–orbit coupling, which would split In 5p."], "structure": {"cell": {"a": 4.099, "b": 4.158, "c": 4.287}, "sites": [["Zr", "1a", 0, 0, 0], ["Zn", "1d", 0.5, 0, 0.5], ["In", "1g", 0, 0.5, 0.5], ["Ga", "1f", 0.5, 0.5, 0]], "relaxed_in": "r²SCAN", "starting_structure": "a calculated one from the Alexandria database"}, "values": {"filled_shells": {"Zr 4d": {"electrons_per_atom": 3.5, "centre_eV": -2.33, "lower_mark_eV": -6.1, "upper_mark_eV": -0.6}, "Zn 3d": {"electrons_per_atom": 9.9, "centre_eV": -7.79, "lower_mark_eV": -8.0, "upper_mark_eV": -7.5}, "In 5s": {"electrons_per_atom": 1.1, "centre_eV": -6.5, "lower_mark_eV": -9.6, "upper_mark_eV": -3.1}, "In 5p": {"electrons_per_atom": 2.3, "centre_eV": -3.91, "lower_mark_eV": -8.3, "upper_mark_eV": -1.2}, "Ga 4s": {"electrons_per_atom": 1.2, "centre_eV": -6.85, "lower_mark_eV": -9.6, "upper_mark_eV": -3.3}, "Ga 4p": {"electrons_per_atom": 2.4, "centre_eV": -3.56, "lower_mark_eV": -7.8, "upper_mark_eV": -1.3}}, "states_at_the_fermi_level_per_eV_per_atom": 0.26, "mean_states_per_eV_per_atom_in_ranges_from_the_fermi_level": {"−1.5 to 0 eV": 0.32, "−0.3 to 0 eV": 0.27, "0 to 0.3 eV": 0.26, "0 to 1.5 eV": 0.43}, "shares_at_the_fermi_level_percent": {"Zr 4d": 54, "In 5p": 14, "Ga 4p": 12, "Ga 4s": 4, "In 5s": 3, "Zn 3d": 1, "the rest": 12}, "states_at_the_fermi_level_per_eV_per_atom_of_its_element": {"Zr 4d": 0.57, "Zn 3d": 0.008, "In 5s": 0.029, "In 5p": 0.15, "Ga 4s": 0.047, "Ga 4p": 0.13}}, "ground_state": {"method": "r²SCAN", "program": "our DFT code", "energy_above_hull_meV_per_atom": 38, "magnetic_order": "none"}, "notes_on_the_results": {"notes": ["Within 1.5 eV of the Fermi level the density of states, per eV and atom and averaged over about 0.1 eV, is highest (0.65) at +1.15 eV. Within 1.5 eV of the Fermi level it is lowest (0.25) at +0.30 eV."]}, "run_times": {"this_property": ["Our DFT code, r²SCAN single point with density of states (4 atoms, 648 k-points, 3,840-point k-mesh for the density of states): 35 s on 4 vCPUs (AMD EPYC)."]}}